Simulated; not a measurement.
{"formula": "SbAsO3", "space_group": "P2_1/c", "property": "point defect", "of": {"defect": "Se on As's site"}, "method": {"name": "r²SCAN+rVV10 supercell at one k-point, searched from several starting structures in PBEsol, corrected for its size, and set against HSE06's band edges", "program": "VASP 6.6.1, with our DFT code for the band edges and the permittivity, and pydefect 0.10.1 for the correction", "known_error": "Twenty donors' levels were 0.15 eV from measured ones on average, but the seven deeper than 0.1 eV were 0.4 off and the worst 1.4; formation energies were 0.5 eV off for Schottky and Frenkel pairs, nearly all in halides, and a like calculation of neutral oxygen vacancies was 0.8 eV off."}, "notes": ["Charges from +1 to −3 were calculated, in a supercell of 80 atoms whose images lie 10.2 Å apart. There, at one mean-value k-point, away from Γ, VASP relaxed 16 defect structures with PBEsol, and then, with r²SCAN+rVV10, the best at each charge that the defect held. A relaxation stops, often at its first step in the second functional, once it is predicted to gain under 4 meV more in the first or 8 meV in the second, and that gain is counted. One that runs out of steps may have up to 50 meV left. The size correction (after Kumagai and Oba) uses a static permittivity of 7.3 to 11.3 by axis.", "The remaining notes are on the crystal's structure and ground state.", "The gap in r²SCAN+rVV10 is typically 20 to 30% too narrow, by our tests."], "caution": "Some of these results are doubtful; see the notes after them.", "structure": {"cell": {"a": 4.553, "b": 13, "c": 6.735, "beta": 127.26}, "sites": [["Sb", "4e", 0.1846, 0.1444, 0.1772], ["As", "4e", 0.2801, 0.094, 0.7442], ["O", "4e", 0.0162, 0.5935, 0.6658], ["O", "4e", 0.1369, 0.2102, 0.5687], ["O", "4e", 0.3452, 0.6396, 0.4526]], "relaxed_in": "r²SCAN+rVV10", "starting_structure": "a measured one from the Crystallography Open Database"}, "values": {"host_band_gap_eV": 4.5, "stable_charges": [1, -1, -3], "transition_levels": [{"charges": "+1/-1", "above_valence_band_eV": 2.59, "below_conduction_band_eV": 1.91}, {"charges": "-1/-3", "above_valence_band_eV": 3.38, "below_conduction_band_eV": 1.12}], "formation_energy_with_fermi_level_at_valence_band_top_eV": {"+1": 0.04, "0": 3.06, "-1": 5.21, "-2": 8.76, "-3": 11.97}, "formation_energy_with_fermi_level_in_mid_gap_eV": 2.29, "growth_for_these_energies": {"favours_the_defect": "most", "chemical_potentials_from_elements_at_0_K_eV": {"Se": -0.08, "As": -0.22}, "in_equilibrium_with": ["solid As₂O₃ from the Materials Project", "solid SbO₂ from the Materials Project", "solid As₂Se₃ from the Materials Project"]}, "capture_of_a_carrier": {"charge_before": 0, "captures": "electron", "zero_phonon_line_eV": 2.34, "relaxation_energy_eV": 1.33, "mean_phonon_energy_meV": 49, "huang_rhys_factor": 27.4, "classical_barrier_to_nonradiative_capture_eV": 0.19, "emission_peak_if_radiative_eV": 1.01, "emission_width_at_300_K_eV": 0.7}}, "ground_state": {"method": "r²SCAN+rVV10", "program": "our DFT code", "energy_above_hull_meV_per_atom": 0, "magnetic_order": "none"}, "notes_on_the_results": {"notes": ["Aligned by the mean electrostatic potential, HSE06's valence-band top lies 0.44 eV below r²SCAN+rVV10's, and its conduction-band bottom 0.31 eV above r²SCAN+rVV10's, whose gap is 3.76 eV with the supercell's settings. These values leave out spin–orbit coupling, which narrows the ground state's gap by 0.03 eV. Unless it is said below, a deep level stays put while those edges move, so its depth changes by that edge's shift.", "The level (+1/−1) takes more than one electron at once (negative U), and there the charge 0 lies 0.43 eV higher. The level (−1/−3) takes more than one electron at once (negative U), and there the charge −2 lies 0.16 eV higher.", "At a charge of +1, it has 3 O at 1.72 Å, where As had 3 O at 1.79 Å. At a charge of −1, it has 3 O at 1.84 to 2.07 Å, where As had 3 O at 1.79 Å, and lies 0.7 Å off the site, and 2 O atoms have moved 0.7 Å off their sites. At a charge of −3, it has 1 O at 1.86 Å, where As had 3 O at 1.79 Å (of which 2 O are now 2.76 to 3.06 Å away), and lies 1.0 Å off the site, and 3 O atoms have moved 0.6 to 0.7 Å off their sites.", "At a charge of 0 the defect can capture an electron from the conduction-band bottom, which frees 2.34 eV. The atoms then move, by 4.3 amu^½ Å in mass-weighted distance, and give 1.33 eV to phonons, so the emission peaks at 1.01 eV. Of that relaxation, 0.22 eV is the correction for the cell's size, mostly for the ions' polarisation beyond it. The motion and its forces are only those within the cell. By the forces that set off that motion, the phonons' mean energy is 49 meV, and so the Huang–Rhys factor is 27. That makes the band 0.60 eV wide at half its height in the cold, and 0.70 eV at 300 K. The two states' parabolas cross 0.19 eV up, which is the classical barrier to capture without light. Any error in HSE06's gap passes into these energies. This capture is at the level (0/−1), 2.16 eV above the valence-band top and 2.34 eV below the conduction-band bottom. That isn't among the levels above, since the state at a charge of 0 misses being stable by 0.43 eV where it comes nearest. In that state, with one unpaired electron and 88% of the atoms' spin on one Se and two O, it has 3 O at 1.77 to 1.93 Å, where As had 3 O at 1.79 Å, and lies 0.4 Å off the site. Stiff modes rule the phonons' mean energy, so the Huang–Rhys factor is a lower bound. The electron is taken from its band's edge, though by this method it first traps itself in this crystal, by 0.26 eV, which would lower the zero-phonon line by as much. In our tests in GaN, this method's emission peaks were 0.15 to 0.9 eV too low.", "O₂ is taken as no richer than at 1000 K and 1 bar, and all else is at 0 K. With the Fermi level less than 0.51 eV below the conduction-band bottom its energy is below zero, so it would form until it had pushed the Fermi level back.", "Only the nearest neighbours are listed, so longer bonds may be left out. HSE06 often makes so wide a gap too narrow, by a few tenths of an eV or, in the widest, by over 2 eV, so levels may lie further from one edge or both than is given, and one just inside the true gap may be missed. The edges' error also passes into the formation energies of charged states, and of those with a shallow or localised carrier."]}, "run_times": {"this_property": ["Our DFT code, r²SCAN single point (20 atoms, 30 k-points): 13 s on 4 vCPUs (AMD EPYC).", "Our DFT code, r²SCAN single point (20 atoms, 112 k-points): 9 s on 16 vCPUs (AMD EPYC).", "Our DFT code, r²SCAN single point with band energies, 2 runs (20 atoms, 30 k-points): 9 s (bands at 48 k-points) and 10 s (bands at 83 k-points) on 16 vCPUs (AMD EPYC).", "Our DFT code, r²SCAN single point with band energies, 2 runs (20 atoms): 17 s (30 k-points, bands at 20 k-points) and 18 s (72 k-points, bands at 4 k-points) on 4 vCPUs (AMD EPYC).", "Our DFT code, HSE06 single point with band energies (20 atoms, 16 k-points, bands at 3 k-points): 73 s on 16 vCPUs (AMD EPYC).", "Our DFT code, r²SCAN DFPT Γ-point phonons, permittivity and Born charges with their ground state (20 atoms, 30 k-points, further k-points of its own for the field's response): 62 s on 16 vCPUs (AMD EPYC).", "pydefect, finite-size charge corrections, 19 runs: 2 to 4 s each on 4 vCPUs, summing to 45 s.", "Its runs, timed or not, include those on the perfect crystal, and any on an element, but not those behind its hull of competing phases."]}}